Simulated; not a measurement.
{"formula": "K4Ce3ScS8", "space_group": "R-3m", "property": "band gap", "method": {"name": "HSE06, without phonons or spin–orbit coupling", "program": "dft", "known_error": "We have no test on such magnets, and in our tests on 44 magnetic insulators of 3d metals HSE06 missed the measured gap by 0.7 eV on average."}, "notes": ["Whether the gap is direct is left open, since the calculated cell is nearly 4 copies of a smaller one, whose bands it folds together.", "The remaining notes are on the crystal's structure and ground state.", "r²SCAN leaves the 4f electron of trivalent Ce at the Fermi level, which can make an insulator a metal. A partly filled 4f shell has several states in r²SCAN, and a calculation can end in one that is up to 0.1 eV per atom above the lowest.", "r²SCAN+rVV10 can choose the wrong magnetic order, or give one to a crystal that really has none."], "caution": "The crystal's structure or ground state is in some doubt; see the notes after the results.", "structure": {"cell": {"a": 8.238, "c": 21.785}, "sites": [["K", "3a", 0, 0, 0], ["K", "9e", 0.5, 0, 0], ["Ce", "9d", 0.5, 0, 0.5], ["Sc", "3b", 0, 0, 0.5], ["S", "6c", 0, 0, 0.2378], ["S", "18h", 0.1567, 0.8433, 0.5678]], "relaxed_in": "r²SCAN+rVV10", "starting_structure": "a calculated one from the Alexandria database"}, "values": {"band_gap_eV": 2.7, "gap_type": null, "least_direct_gap_eV": null}, "ground_state": {"method": "r²SCAN+rVV10", "program": "dft", "energy_above_hull_meV_per_atom": 25, "band_gap_eV": 0.53, "magnetic_order": "ferrimagnetic", "kind_of_order_is_decided_in_this_method": false}, "notes_on_the_results": {"notes": ["The remaining notes are on the crystal's structure and ground state.", "The magnetic order is undecided, since the lowest states are too close to rank with confidence.", "The magnetic order is in doubt, since the runs that ranked the orders may have filled the orbitals differently."]}, "run_times": {"this_property": ["HSE06 single point with band energies (16 atoms, 16 k-points, bands at 4 k-points, spin-polarised): 3.7 min on 16 vCPUs (AMD EPYC)."]}}